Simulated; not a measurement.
{"formula": "Rh4Zn2SnSi", "space_group": "P4/mmm", "property": "Mössbauer parameters", "of": {"nucleus": "119Sn"}, "method": {"name": "r²SCAN", "program": "dft", "known_error": "In our tests its isomer shifts missed 27 measured ones by 0.12 mm/s on average, and its splittings were typically a quarter off, and too large for tin(II)."}, "notes": ["The parameters are for atoms at rest. Velocities are for the γ ray of 23.87 keV. The splitting has the sign of eQVzz, for the excited level's tabulated quadrupole moment Q of −132 mb (Stone, IAEA, INDC(NDS)-0833, 2021).", "The isomer shift is against CaSnO₃ or SnO₂, from the density at the nucleus by a straight line that is fitted to the measured shifts of 27 sites. How well it ranks similar crystals hasn't been tested.", "Spin–orbit coupling is left out, which can move the gradients at and beside Sn. In our tests it moved some heavy elements' by next to nothing, and Bi's in Bi₂Se₃ by over half."], "values": {"sites": {"Sn": {"isomer_shift_mm_per_s": 1.22, "quadrupole_splitting_mm_per_s": 0.54, "Vzz_1e21_V_per_m2": -6.57, "asymmetry": 0, "Vzz_axis": "along c"}}}, "structure": {"cell": {"a": 4.137, "c": 6.494}, "sites": [["Rh", "4i", 0, 0.5, 0.2277], ["Zn", "1a", 0, 0, 0], ["Zn", "1d", 0.5, 0.5, 0.5], ["Sn", "1b", 0, 0, 0.5], ["Si", "1c", 0.5, 0.5, 0]], "relaxed_in": "r²SCAN", "starting_structure": "a calculated one from the Open Quantum Materials Database"}, "ground_state": {"method": "r²SCAN", "program": "dft", "energy_above_hull_meV_per_atom": 38, "magnetic_order": "none"}, "notes_on_the_results": {"notes": ["By Löwdin's projections, Sn's valence shell holds 1.35 s and 3.00 p electrons, of which the p orbital along the axis of Vzz holds 1.02 electrons, and the two across it 0.99 each on average. These counts move charge from anions to cations, so they compare only between sites with like neighbours, and to about 0.03 electron. In our tests an imbalance of under 0.2 electron followed the gradient poorly. In a few test crystals an s electron was worth about +3.6 mm/s of shift, and a p electron −0.4."]}, "run_times": {"this_property": ["r²SCAN single point with electric field gradients (8 atoms, 3,528 k-points): 15 s on 16 vCPUs (AMD EPYC).", "r²SCAN single point with electric field gradients (8 atoms, 1,690 k-points): 22 s on 4 vCPUs (AMD EPYC).", "r²SCAN single point (8 atoms, 810 k-points): 18 s on 4 vCPUs (AMD EPYC).", "Together these used 6.7 vCPU-minutes."]}}